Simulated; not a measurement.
{"formula": "K2RuONCl5", "space_group": "Pnma", "property": "band gap under pressure", "method": {"name": "r²SCAN, from cells of slightly less and more volume with the shape and atoms relaxed, at 0 K", "program": "dft", "known_error": "In our tests of r²SCAN on nine mostly stiff crystals without moments, the gap's dE/d ln V was on average 1.0 eV from the measured one and its dE/dP 7 meV per GPa, though a soft crystal's error per GPa can be many times that."}, "notes": ["The remaining notes are on the crystal's structure and ground state.", "The gap of a halide in r²SCAN is typically 25 to 35% too narrow, by our tests."], "caution": "Some of these results are doubtful; see the notes after them.", "values": {"gap_slope_with_pressure_meV_per_GPa": -41.9, "gap_slope_with_log_volume_eV": 0.62, "least_direct_gap_slope_with_log_volume_eV": 0.59, "hydrostatic_bulk_modulus_GPa": 14.9}, "structure": {"cell": {"a": 13.225, "b": 10.395, "c": 6.977}, "sites": [["K", "8d", 0.1458, 0.0013, 0.1446], ["Ru", "4c", 0.1071, 0.25, 0.674], ["O", "4c", 0.451, 0.25, 0.1091], ["N", "4c", 0.0089, 0.25, 0.5119], ["Cl", "4c", 0.0041, 0.25, 0.9554], ["Cl", "4c", 0.2227, 0.25, 0.4091], ["Cl", "4c", 0.2513, 0.25, 0.8777], ["Cl", "8d", 0.112, 0.0206, 0.6847]], "relaxed_in": "r²SCAN", "starting_structure": "a measured one from the Crystallography Open Database"}, "ground_state": {"method": "r²SCAN", "program": "dft", "energy_above_hull_meV_per_atom": 0, "band_gap_eV": 2.16, "magnetic_order": "none"}, "notes_on_the_results": {"notes": ["With 2% less and more volume (steps of 0.02 in ln V), and the shape and atoms relaxed, the pressure changes by +0.33 and −0.27 GPa, which is a bulk modulus of 14.9 GPa. Each 1% of volume changes a by 0.45%, b by 0.13% and c by 0.43%.", "The r²SCAN gap changes by −12 meV when squeezed and by +13 meV when stretched, so dE/d ln V is 0.62 eV and dE/dP is −41.9 meV per GPa.", "The least direct gap changes by −11 meV when squeezed and by +12 meV when stretched, so its dE/d ln V is 0.59 eV and its dE/dP is −39.8 meV per GPa.", "A slope of under 1 eV in the volume is within the method's error, so even its sign is unsure."]}, "run_times": {"this_property": ["r²SCAN relaxation in a fixed cell, 8 runs (40 atoms, 54 k-points): from 39 s (1 step) to 2.4 min (6 steps) on 16 vCPUs, summing to 10 min.", "r²SCAN single point with band energies, 3 runs (40 atoms, 12 k-points): from 23 s (bands at 23 k-points) to 43 s (bands at 22 k-points) on 16 vCPUs (Intel Xeon), summing to 1.8 min.", "Together these used 3.3 vCPU-hours."]}}